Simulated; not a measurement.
{"reaction": "[Ce(H₂O)₉]⁴⁺ + C₆H₅O₇³⁻ ⇌ [Ce(C₆H₅O₇)(H₂O)₅]⁺ + 4 H₂O", "what": "Binding of C₆H₅O₇³⁻, to give Ce(IV) with 1 × citrate, at a net charge of +1", "ligand": {"name": "citrate", "as_a_neutral_molecule": "C₆H₈O₇", "SMILES_without_its_movable_protons,_and_with_its_donors_numbered": "[O-:1]C(CC([O-:4])=[O:5])(CC([O-:6])=[O:7])C([O-:2])=[O:3]"}, "about": "An equilibrium in water at 25 °C and infinite dilution, of the sort that decides what wet etches, cleans and polishes dissolve and keep in solution. A complex here has one central atom, and is given in its lowest form found, with whatever number of bound waters that has. Ions and ligands are crossed to fill series, so many of these species would really precipitate, polymerise or react further, or form too slowly to be seen, and none of that is considered.", "series": ["Binding of C₆H₅O₇³⁻, to give M(IV) with 1 × citrate, at a net charge of +1", "Binding of L, with a charge of −3, to give Ce(IV) with 1 × L, at a net charge of +1", "Binding of C₆H₅O₇³⁻, to give Ce(IV) with n × citrate, at a net charge of +4 − 3n"], "method": {"solvent": "There are two models of the water, both inside a continuum. The fuller one gives each solute 12 explicit outer waters, beyond any that are bound to its centre. The other has no outer waters. The continuum has no hydrogen bonds, and hydrates small or highly charged ions too weakly, so without outer waters a reaction that neutralises charge is often too favourable by many powers of ten.", "structures": "The learned potential OrbMol-v2, with a cheap continuum and corrections from DFT, searched the number of bound waters, the donors, the protons' places, the shape and the conformation. The lowest forms were then relaxed in B3LYP-D4 by PySCF, in C-PCM water with SMD's radii, with def2-SVP on H to F, def2-TZVP on heavier atoms (less the main groups' f functions), and diffuse functions on N, chalcogens and halogens. They were ranked by their free energy in ωB97M-V, the main method, less 8 kJ/mol for each bound water, which is our estimate of its gain from outer waters. The lowest was given outer waters, as were any close second and any likely form with one or two more bound waters, which may last only among outer ones. The lowest of those was then taken, by that method and the potential's vibrations, or by DFT's own where those were in doubt. It's used in every method. The model with no outer waters uses the form from which that cluster was begun, which needn't be its own lowest. Except under its clusters, a species is described below as it is with no outer waters.", "outer_waters": "The learned potential searched about 250 arrangements of the outer waters on that form, and B3LYP-D4 relaxed the whole of the likeliest cluster in which the solute keeps its protons and ligands. Its vibrations are from one-sided differences of DFT's forces, less the potential's estimate of their anharmonic error. A solute X has the chemical potential of X(H₂O)₁₂, less that of (H₂O)₁₂ at a twelfth of the liquid's concentration. One minimum so stands for the liquid's many arrangements. Bound waters may come off as it relaxes, which leaves more than 12 outer ones, and those further ones are subtracted at water's own chemical potential. The solute's conformation isn't searched again among the waters, so it may keep an inner hydrogen bond that they would really open. A free ligand, or an ion with only water's ligands, usually has the mean of two or three independent searches. Any CCSD(T) value with outer waters is ωB97M-V's, plus what CCSD(T) changes in the reaction without them, in which each proton is for this counted as H₃O⁺ less H₂O. There is none if a species has another form among the waters.", "free_energies": "All methods share the terms for nuclear motion: a rigid rotor with B3LYP-D4's unscaled harmonic vibrations, from differences of its forces, with Grimme's free-rotor entropy for modes under about 100 cm⁻¹. Small imaginary wavenumbers, which waters' nearly free turns often give, count as real. The terms include the spin's multiplicity and the symmetry number, which for a complex and its clusters is that of its donors on the nearest ideal polyhedron, halved if it's chiral and its ligand isn't. A linear complex has the whole molecule's, if that is larger. Other forms, conformers and orbital degeneracy aren't counted. Solutes are at 1 mol/L, and water is the pure liquid.", "stand_ins": "So it searched again, with a closed-shell element standing in for the centre, for the outer waters of [Ce(H₂O)₉]⁴⁺, and for the forms and outer waters of [Ce(C₆H₅O₇)(H₂O)₅]⁺. DFT relaxed both results with the real element, and the second was taken if it was clearly lower or a new form.", "energies": "Final energies are single points by PySCF, in the def2-TZVPD basis with density fitting, in SMD's continuum of water at 25 °C, with SMD18's radii for Br and I and at least 2 Å for each metal. Elements past Kr have def2's scalar-relativistic core potentials, and there is no other relativity, no spin–orbit coupling and no counterpoise correction. The second continuum is C-PCM, with 1.2 times the van der Waals radii (1.32 Å for H, and at least 2.4 Å for metals) and no surface tensions. The values in a vacuum are on the same structures. There most ions with two or more negative charges don't bind their last electrons, which only the basis holds in. Ce has def2-TZVP, with no diffuse functions.", "water": "With outer waters, a water molecule's chemical potential is the step from (H₂O)₁₂ to (H₂O)₁₃, by the means of about 16 searches of each. Without them, it's that of one molecule in the continuum, at 55.34 mol/L.", "properties": "Charges, spins and Wiberg's bond orders are of ωB97M-V's orbitals in SMD, in intrinsic atomic orbitals that are built on the free atoms' Hartree–Fock orbitals. The frontier levels are that calculation's too, where the lowest empty one is often a diffuse state, and the dipole is about the centre of mass.", "tests": "Of 464 species that were searched again with twice the starts, 13 came out over 14 kJ/mol lower with outer waters, which is 2.5 powers of ten in a constant, and 13 as much higher. The largest fall was 25 kJ/mol. Of 925 searches of outer waters on ions that had several, 1 ended over 25 kJ/mol above their middle one, or the lower of two. Such a stray is left out, but wouldn't be noticed in a complex with a ligand, which nearly always has only one. In 189 reactions with no outer waters, ωB97M-V/def2-QZVPPD was 2.9 kJ/mol from the main method on average (4.2% of their free energies' mean size). In 189 reactions with no outer waters, ωB97M-V by Psi4 was 0.9 kJ/mol from the main method on average (1.3% of their free energies' mean size).", "runs": "The runs below include those on rival forms, whose warnings needn't apply to the forms that are used."}, "results": [{"model": "with 12 outer waters", "equation": "[Ce(H₂O)₉]⁴⁺ + C₆H₅O₇³⁻ ⇌ [Ce(C₆H₅O₇)(H₂O)₅]⁺ + 4 H₂O", "known_error": "Against 553 binding constants that were measured, or follow from measured constants, ωB97M-V's values with 12 outer waters were 2.5 powers of ten off on average (50% of their mean size), with a mean error of +1.8. The other methods' average misses were: PBE0-D3(BJ) 3.3, r²SCAN-D4 2.9, CCSD(T) 2.5 (on 131). Between like-charged cases that differ only in the ion or the ligand, the 2741 changes were off by 67% of their measured mean size, and 92% of the 1754 of a power of ten or more had the right sign. Within one oxidation state, the 2708 changes were off by 67% of their measured mean size, and 92% of the 1736 of a power of ten or more had the right sign. The check of ωB97M-V, whose marks were 2 powers of ten, 50% and 85%, was missed. For the 80 with a ligand that we class, like this one, as binding by three or more donors, the mean error was +6.2, with a standard deviation of 4.0. For the 14 with this ligand, the mean error was +4.2, with a standard deviation of 1.5. Too few have this case's charges or this ion to give an error for those.", "scatter": "Independent searches of one solute's outer waters scatter by about 6 kJ/mol, which here is a standard deviation of about 1.4 in the value.", "log₁₀ K of binding": {"ωB97M-V": 21.2, "PBE0-D3(BJ)": 28.7, "r²SCAN-D4": 26.1}, "agreement": "The 3 methods agree in sign, and span 7.5, or 35% of ωB97M-V's value. They share the structures and the model of the water, whose errors aren't in that spread."}, {"model": "with no outer waters", "equation": "[Ce(H₂O)₉]⁴⁺ + C₆H₅O₇³⁻ ⇌ [Ce(C₆H₅O₇)(H₂O)₅]⁺ + 4 H₂O", "known_error": "Against 553 binding constants that were measured, or follow from measured constants, ωB97M-V's values with no outer waters were 9.3 powers of ten off on average (185% of their mean size), with a mean error of +9.3. The other methods' average misses were: PBE0-D3(BJ) 10.0, r²SCAN-D4 10.1, LC-ωPBE-D3(BJ) 10.4, CCSD(T) 9.1 (on 188). Between like-charged cases that differ only in the ion or the ligand, the 2741 changes were off by 121% of their measured mean size, and 93% of the 1754 of a power of ten or more had the right sign. Within one oxidation state, the 2708 changes were off by 120% of their measured mean size, and 93% of the 1736 of a power of ten or more had the right sign. The check of ωB97M-V, whose marks were 2 powers of ten, 50% and 85%, was missed. For the 80 with a ligand that we class, like this one, as binding by three or more donors, the mean error was +16.8, with a standard deviation of 9.9. For the 14 with this ligand, the mean error was +14.1, with a standard deviation of 5.5. Too few have this case's charges or this ion to give an error for those.", "log₁₀ K of binding": {"ωB97M-V": 42.7, "PBE0-D3(BJ)": 46.7, "r²SCAN-D4": 44.8, "LC-ωPBE-D3(BJ)": 47.1}, "agreement": "The 4 methods agree in sign, and span 4.4, or 10% of ωB97M-V's value. They share the structures and the model of the water, whose errors aren't in that spread.", "in_another_continuum": {"ωB97M-V in C-PCM": 68.0}}], "free_energy's_parts_kJ_per_mol": {"ωB97M-V energy in a vacuum": -4234.4, "ωB97M-V SMD solvation": 4064.5, "B3LYP-D4 nuclear motion, with spin and symmetry": -73.7, "total with no outer waters": -243.6, "ωB97M-V change to the model with outer waters": 122.4, "total with 12 outer waters": -121.2}, "species": [{"species": "[Ce(H₂O)₉]⁴⁺", "spin": "singlet", "coordination_number": 9, "shape": "tricapped trigonal prismatic", "bonds_to_the_centre": [{"donor": "H₂O", "B3LYP-D4_lengths_Å": [2.429, 2.435, 2.435, 2.436, 2.44, 2.449, 2.452, 2.456, 2.459], "ωB97M-V_bond_orders": [0.47, 0.47, 0.47, 0.47, 0.46, 0.46, 0.44, 0.44, 0.44]}], "ωB97M-V_charges_e": {"Ce": 1.57, "H₂O, on average": 0.27}, "most_positive_proton": {"on": "O", "ωB97M-V_charge_e": 0.445, "B3LYP-D4_bond_length_Å": 0.973}, "ωB97M-V_levels_eV": {"highest filled": -12.824, "lowest empty": -3.709}, "ωB97M-V_dipole_D": 1.84, "ωB97M-V_SMD_solvation_energy_kJ_per_mol": -3161.9, "B3LYP-D4_zero_point_energy_kJ_per_mol": 577.0, "symmetry_number": 6, "searched": {"relaxations by the learned potential": 264, "constitutions ranked by DFT": 10, "forms that DFT began to relax": 6}, "other_forms": [{"form": "[Ce(H₂O)₈]⁴⁺", "spin": "singlet", "shape": "square antiprismatic", "donors": {"H₂O": 8}, "free_energy_above_it_with_no_outer_waters_kJ_per_mol": {"ωB97M-V": 5.7, "PBE0-D3(BJ)": -0.1, "r²SCAN-D4": 8.8, "LC-ωPBE-D3(BJ)": -2.1}}], "forms_compared_with_outer_waters": {"about": "Each is from its own search, and as DFT left it. Their free energies are by ωB97M-V and the learned potential's vibrations, and are unsure by about 10 kJ/mol. ", "forms": [{"form": "[Ce(H₂O)₉]⁴⁺", "spin": "singlet", "shape": "tricapped trigonal prismatic", "donors": {"H₂O": 9}, "free_energy_kJ_per_mol": 0}, {"form": "[Ce(H₂O)₈]⁴⁺", "spin": "singlet", "shape": "square antiprismatic", "donors": {"H₂O": 8}, "free_energy_kJ_per_mol": 7}]}, "its_clusters_with_outer_waters": [{"hydrogen_bonds_given_to_the_outer_waters": 18, "hydrogen_bonds_taken_from_them": 1, "ωB97M-V_charge_on_them_e": 1.22, "B3LYP-D4_bonds_to_the_centre_Å": {"H₂O": [2.387, 2.39, 2.406, 2.432, 2.459, 2.478, 2.481, 2.488, 2.496]}, "ωB97M-V_chemical_potential_less_that_with_no_outer_waters_kJ_per_mol": -79.1}, {"hydrogen_bonds_given_to_the_outer_waters": 18, "hydrogen_bonds_taken_from_them": 1, "ωB97M-V_charge_on_them_e": 1.19, "B3LYP-D4_bonds_to_the_centre_Å": {"H₂O": [2.365, 2.428, 2.446, 2.448, 2.453, 2.468, 2.47, 2.48, 2.505]}, "ωB97M-V_chemical_potential_less_that_with_no_outer_waters_kJ_per_mol": -78.7}]}, {"species": "C₆H₅O₇³⁻", "spin": "singlet", "the_ligands'_movable_protons_are_on": {"alcohol O": 1}, "most_positive_proton": {"on": "O", "ωB97M-V_charge_e": 0.385, "B3LYP-D4_bond_length_Å": 0.98}, "ωB97M-V_most_negative_donor's_charge_e": -0.79, "ωB97M-V_levels_eV": {"highest filled": -9.117, "lowest empty": 1.081}, "ωB97M-V_dipole_D": 4.81, "ωB97M-V_SMD_solvation_energy_kJ_per_mol": -1658.4, "B3LYP-D4_zero_point_energy_kJ_per_mol": 300.8, "symmetry_number": 1, "searched": {"relaxations by the learned potential": 264, "constitutions ranked by DFT": 3, "forms that DFT began to relax": 4}, "its_clusters_with_outer_waters": [{"hydrogen_bonds_given_to_the_outer_waters": 0, "hydrogen_bonds_taken_from_them": 10, "ωB97M-V_charge_on_them_e": -0.82, "ωB97M-V_chemical_potential_less_that_with_no_outer_waters_kJ_per_mol": -39.9}, {"hydrogen_bonds_given_to_the_outer_waters": 0, "hydrogen_bonds_taken_from_them": 12, "ωB97M-V_charge_on_them_e": -0.9, "ωB97M-V_chemical_potential_less_that_with_no_outer_waters_kJ_per_mol": -43.4}, {"hydrogen_bonds_given_to_the_outer_waters": 0, "hydrogen_bonds_taken_from_them": 12, "ωB97M-V_charge_on_them_e": -0.86, "ωB97M-V_chemical_potential_less_that_with_no_outer_waters_kJ_per_mol": -43.7}]}, {"species": "[Ce(C₆H₅O₇)(H₂O)₅]⁺", "spin": "singlet", "coordination_number": 8, "shape": "dodecahedral", "bonds_to_the_centre": [{"donor": "alcohol O of C₆H₅O₇", "B3LYP-D4_lengths_Å": [2.096], "ωB97M-V_bond_orders": [1.2]}, {"donor": "carboxyl O (like atom 4) of C₆H₅O₇", "B3LYP-D4_lengths_Å": [2.275], "ωB97M-V_bond_orders": [0.69]}, {"donor": "carboxyl O (like atom 2) of C₆H₅O₇", "B3LYP-D4_lengths_Å": [2.391], "ωB97M-V_bond_orders": [0.51]}, {"donor": "H₂O", "B3LYP-D4_lengths_Å": [2.502, 2.505, 2.511, 2.529, 2.56], "ωB97M-V_bond_orders": [0.37, 0.37, 0.36, 0.35, 0.34]}], "ωB97M-V_charges_e": {"Ce": 1.42, "C₆H₅O₇": -1.46, "H₂O, on average": 0.21}, "the_ligands'_movable_protons_are_on": {"carboxyl O (like atom 4)": 1}, "most_positive_proton": {"on": "O", "ωB97M-V_charge_e": 0.437, "B3LYP-D4_bond_length_Å": 0.971}, "ωB97M-V_levels_eV": {"highest filled": -10.113, "lowest empty": -1.889}, "ωB97M-V_dipole_D": 38.61, "ωB97M-V_SMD_solvation_energy_kJ_per_mol": -632.6, "B3LYP-D4_zero_point_energy_kJ_per_mol": 621.6, "symmetry_number": 0.5, "searched": {"relaxations by the learned potential": 1176, "constitutions ranked by DFT": 128, "forms that DFT began to relax": 31}, "other_forms": [{"form": "[Ce(C₆H₆O₇)(OH)(H₂O)₃]⁺", "spin": "singlet", "shape": "pentagonal bipyramidal", "donors": {"alcohol O of C₆H₆O₇": 1, "carboxyl O (like atom 4) of C₆H₆O₇": 1, "carboxyl O (like atom 2) of C₆H₆O₇": 1, "H₂O": 3, "OH": 1}, "the_ligands'_movable_protons_are_on": {"carboxyl O (like atom 4)": 2}, "free_energy_above_it_with_no_outer_waters_kJ_per_mol": {"ωB97M-V": 9.2, "PBE0-D3(BJ)": 10.6, "r²SCAN-D4": 18.6, "LC-ωPBE-D3(BJ)": 2.2}}], "B3LYP-D4_harmonic_wavenumbers_cm⁻¹": "22 41 45 52 58 70 75 90 95 103 109 114 115 120 124 133 139 143 167 176 188 198 204 223 232 238 244 257 267 273 277 306 309 323 329 332 338 356 383 421 440 456 464 474 479 498 524 553 591 629 685 710 746 819 855 892 919 942 960 1004 1072 1109 1133 1214 1272 1313 1325 1332 1350 1389 1407 1417 1490 1555 1557 1557 1558 1560 1604 1631 1738 2770 3059 3061 3128 3146 3741 3743 3743 3744 3745 3822 3824 3824 3825 3826", "B3LYP-D4_atoms_Å": "Ce 0.000 0.000 0.000; O -1.658 1.173 -0.520; C -1.691 1.994 -1.661; C -0.957 3.317 -1.365; C 0.464 3.211 -0.816; O 0.879 2.063 -0.384; O 1.170 4.225 -0.781; C -3.181 2.247 -2.003; C -3.525 3.327 -3.016; O -2.882 3.331 -4.170; O -4.404 4.151 -2.799; C -0.952 1.207 -2.780; O -0.212 0.258 -2.368; O -1.085 1.527 -3.978; H -1.544 3.865 -0.609; H -0.919 3.952 -2.262; H -3.686 2.511 -1.066; H -3.622 1.304 -2.369; O 2.176 -0.605 -1.096; O 0.466 1.001 2.245; O -1.804 -0.826 1.567; O -0.712 -2.213 -0.934; O 1.110 -1.811 1.430; H -2.155 2.616 -4.191; H 2.933 -0.710 -0.495; H 2.471 0.008 -1.789; H 1.288 1.514 2.325; H 0.443 0.409 3.015; H -2.696 -0.823 1.181; H -1.671 -1.723 1.915; H -1.185 -2.162 -1.781; H -1.270 -2.754 -0.351; H 1.477 -2.559 0.932; H 1.831 -1.499 2.002", "forms_compared_with_outer_waters": {"about": "Each is from its own search, and as DFT left it. Their free energies are by ωB97M-V and the learned potential's vibrations, and are unsure by about 10 kJ/mol. ", "forms": [{"form": "[Ce(C₆H₅O₇)(H₂O)₅]⁺", "spin": "singlet", "shape": "dodecahedral", "donors": {"alcohol O of C₆H₅O₇": 1, "carboxyl O (like atom 4) of C₆H₅O₇": 1, "carboxyl O (like atom 2) of C₆H₅O₇": 1, "H₂O": 5}, "the_ligands'_movable_protons_are_on": {"carboxyl O (like atom 4)": 1}, "free_energy_kJ_per_mol": 0}, {"form": "[Ce(C₆H₅O₇)(H₂O)₆]⁺", "spin": "singlet", "shape": "capped square antiprismatic", "donors": {"alcohol O of C₆H₅O₇": 1, "carboxyl O (like atom 4) of C₆H₅O₇": 1, "carboxyl O (like atom 2) of C₆H₅O₇": 1, "H₂O": 6}, "the_ligands'_movable_protons_are_on": {"carboxyl O (like atom 4)": 1}, "free_energy_kJ_per_mol": 11}]}, "its_clusters_with_outer_waters": [{"hydrogen_bonds_given_to_the_outer_waters": 9, "hydrogen_bonds_taken_from_them": 5, "ωB97M-V_charge_on_them_e": 0.39, "B3LYP-D4_bonds_to_the_centre_Å": {"alcohol O of C₆H₅O₇": [2.116], "carboxyl O (like atom 4) of C₆H₅O₇": [2.298], "carboxyl O (like atom 2) of C₆H₅O₇": [2.454], "H₂O": [2.413, 2.449, 2.472, 2.493, 2.592]}, "ωB97M-V_chemical_potential_less_that_with_no_outer_waters_kJ_per_mol": -35.0}], "the_first_cluster's_B3LYP-D4_atoms_Å": "Ce 0.000 0.000 0.000; O -1.745 0.907 -0.780; C -1.800 1.624 -1.984; C -1.257 3.054 -1.770; C 0.136 3.156 -1.160; O 0.634 2.134 -0.567; O 0.749 4.239 -1.235; C -3.283 1.648 -2.432; C -3.697 2.592 -3.550; O -2.992 2.581 -4.668; O -4.677 3.317 -3.449; C -0.894 0.861 -2.984; O -0.032 0.100 -2.451; O -1.027 1.018 -4.220; H -1.942 3.574 -1.080; H -1.256 3.621 -2.711; H -3.880 1.913 -1.551; H -3.571 0.629 -2.740; O 2.339 -0.225 -0.691; O 0.262 1.221 2.064; O -1.879 -0.696 1.484; O -0.407 -2.311 -0.777; O 1.291 -1.618 1.560; H -2.193 1.954 -4.589; H 2.509 -1.137 -1.024; H 2.753 0.427 -1.321; H 1.126 1.703 2.123; H 0.104 0.771 2.939; H -2.559 -1.169 0.933; H -1.634 -1.318 2.193; H -1.050 -2.351 -1.541; H -0.776 -2.937 -0.101; H 1.705 -2.298 1.005; H 2.051 -1.120 1.987; O 2.198 -2.833 -1.567; H 2.599 -3.644 -1.222; H 1.260 -2.835 -1.263; O -1.027 -1.726 -5.046; H -1.101 -0.752 -4.987; H -0.090 -1.882 -4.790; O 2.718 2.385 2.100; H 2.936 2.861 1.258; H 2.915 3.010 2.815; O -2.262 -2.420 -2.709; H -2.571 -3.328 -2.840; H -1.854 -2.161 -3.578; O 3.266 -0.253 2.699; H 3.172 0.697 2.448; H 4.133 -0.522 2.361; O 3.456 1.673 -2.204; H 4.377 1.493 -2.446; H 3.496 2.412 -1.550; O 3.227 3.652 -0.279; H 2.343 3.979 -0.598; H 3.815 4.422 -0.270; O -3.571 -2.178 -0.043; H -3.079 -2.968 0.264; H -3.271 -2.059 -0.963; O -0.580 -2.600 3.239; H -0.315 -3.220 3.936; H 0.236 -2.379 2.724; O 1.581 -1.540 -4.003; H 1.909 -2.154 -3.315; H 1.088 -0.870 -3.478; O -1.631 -3.937 1.019; H -1.325 -3.603 1.894; H -1.459 -4.890 1.016; O -0.192 -0.028 4.402; H -0.986 0.318 4.839; H -0.426 -0.942 4.130"}], "run_times": ["a search by a learned potential (OrbMol-v2, with a cheap continuum), with single points by B3LYP-D4 in C-PCM water in PySCF, 2 runs (3 to 31 atoms): 18 to 509 s each on 8 vCPUs (AMD EPYC).", "relaxation of the likeliest forms by B3LYP-D4 in C-PCM water, in PySCF, 5 runs (31 to 43 atoms): 1,517 to 6,906 s each on 16 vCPUs (AMD EPYC, Intel Xeon).", "a search by a learned potential (OrbMol-v2, with a cheap continuum), with single points and forces by B3LYP-D4 in C-PCM water in PySCF (31 atoms): 611 s on 8 vCPUs (AMD EPYC).", "relaxation of the likeliest forms by B3LYP-D4 in C-PCM water, in PySCF (3 atoms): 17 s on 4 vCPUs (AMD EPYC).", "vibrations by B3LYP-D4 in C-PCM water, in PySCF (3 atoms): 5 s on 4 vCPUs (AMD EPYC).", "def2-TZVPD single points in PySCF, in four functionals in SMD water, and in ωB97M-V also in C-PCM and a vacuum, 6 runs (3 to 25 atoms): 11 to 1,342 s each on 4 vCPUs (AMD EPYC).", "def2-TZVPD single points in PySCF, in four functionals in SMD water, and in ωB97M-V also in C-PCM and a vacuum, 3 runs (28 to 31 atoms): 669 to 953 s each on 8 vCPUs (AMD EPYC).", "vibrations by B3LYP-D4 in C-PCM water, in PySCF, 3 runs (18 to 28 atoms): 273 to 1,379 s each on 16 vCPUs (AMD EPYC).", "a search of outer waters by a learned potential (OrbMol-v2, with a cheap continuum), 9 runs (54 to 73 atoms): 837 to 1,997 s each on 32 vCPUs (AMD EPYC, Intel Xeon).", "relaxation with outer waters by B3LYP-D4 in C-PCM water, in PySCF, 11 runs (61 to 73 atoms): 1,048 to 3,781 s each on 32 vCPUs (AMD EPYC, Intel Xeon).", "a search of outer waters by a learned potential (OrbMol-v2, with a cheap continuum), with a closed-shell stand-in for the centre, 6 runs (61 to 73 atoms): 1,114 to 2,440 s each on 32 vCPUs (AMD EPYC, Intel Xeon).", "relaxation with outer waters in PySCF, with no result as it ran out of memory: 476 s on 16 vCPUs (AMD EPYC).", "relaxation with outer waters by B3LYP-D4 in C-PCM water, in PySCF (64 atoms): 1,196 s on 60 vCPUs (AMD EPYC).", "def2-TZVPD single points in PySCF, in three functionals in SMD water, 7 runs (54 to 64 atoms): 712 to 2,083 s each on 32 vCPUs (AMD EPYC, Intel Xeon).", "vibrations with outer waters by B3LYP-D4 in C-PCM water, in PySCF, 20 runs (54 to 70 atoms): 1,976 to 7,911 s each on 32 vCPUs (AMD EPYC, Intel Xeon).", "a search by a learned potential (OrbMol-v2, with a cheap continuum), with single points by B3LYP-D4 in C-PCM water in PySCF, 2 runs (18 to 40 atoms): 146 to 2,484 s each on 16 vCPUs (AMD EPYC, Intel Xeon).", "relaxation of the likeliest forms by B3LYP-D4 in C-PCM water, in PySCF (18 atoms): 375 s on 8 vCPUs (AMD EPYC).", "relaxation with outer waters by B3LYP-D4 in C-PCM water, in PySCF, 3 runs (54 atoms): 632 to 922 s each on 16 vCPUs (AMD EPYC).", "a search by a learned potential (OrbMol-v2, with a cheap continuum), with single points and forces by B3LYP-D4 in C-PCM water in PySCF, 2 runs (37 to 43 atoms): 2,595 to 2,652 s each on 16 vCPUs (AMD EPYC, Intel Xeon).", "a search by a learned potential (OrbMol-v2, with a cheap continuum and a closed-shell stand-in for the centre), with single points and forces by B3LYP-D4 in C-PCM water in PySCF (43 atoms): 3,674 s on 16 vCPUs (Intel Xeon).", "def2-TZVPD single points in PySCF, in four functionals in SMD water, and in ωB97M-V also in C-PCM and a vacuum, 12 runs (31 to 40 atoms): 902 to 1,963 s each on 16 vCPUs (AMD EPYC, Intel Xeon).", "vibrations by B3LYP-D4 in C-PCM water, in PySCF, 3 runs (31 to 34 atoms): 1,216 to 2,121 s each on 32 vCPUs (AMD EPYC).", "a search for forms with more bound waters by a learned potential (OrbMol-v2, with a cheap continuum), with single points by B3LYP-D4 in C-PCM water in PySCF (37 atoms): 180 s on 16 vCPUs (AMD EPYC).", "def2-TZVPD single points in PySCF, in three functionals in SMD water, 2 runs (70 to 73 atoms): 2,387 to 2,757 s each on 60 vCPUs (Intel Xeon)."]}